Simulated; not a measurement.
{"formula": "K2ScCrS4", "space_group": "P2/m", "property": "relaxed structure and formation energy", "method": {"name": "r²SCAN", "program": "dft", "known_error": "On compounds other than oxides and halides in our tests, it missed measured formation enthalpies by 0.06 eV per atom and volumes by 1.6% on average. Its competing phases and elements may have used any of our builds. Put on one zero, their energies agreed within 0.13 meV per atom in nine of ten, but about one magnetic run in fifty ended in another state."}, "notes": ["A learned potential took the relaxation's first steps, and DFT finished it. No distortion of lower symmetry was looked for, except any that an order of spins or orbitals brings, so the crystal may be unstable against one.", "The hull is built from a list of measured and predicted phases of these elements, in the same method. Most of those were relaxed by a learned potential and then loosely by DFT, which in a few left the potential's cell as it was.", "In our tests the cohesive energies of 22 transition metals missed by 0.4 eV per atom on average, and a compound carries its elements' errors in proportion.", "A label such as K1 counts that element's sites, in the structure's order.", "Our list of phases has no other structure of this formula, so none was compared.", "Its gap is called direct or indirect in the zone of the magnetic cell, which is twice as large as the crystal's primitive cell and folds its bands.", "r²SCAN can choose the wrong magnetic order, or give one to a crystal that really has none."], "caution": "Some of these results are doubtful; see the notes after them.", "values": {"formation_energy_eV_per_atom": -1.622, "energy_above_hull_meV_per_atom": 26, "cohesive_energy_eV_per_atom": 4.25, "band_gap_eV": 1.81, "gap_is_direct": false, "least_direct_gap_eV": 1.98, "density_g_per_cm3": 2.9, "volume_Å3_per_atom": 21.73, "magnetic_order": "antiferromagnetic", "kind_of_order_is_decided_in_this_method": true, "net_moment_μB_per_formula_unit": 0.0, "dimensions_of_bonding": 3, "is_polar": false, "nearest_neighbours_Å": {"Cr–S": 2.49, "Sc–S": 2.59, "K–S": 3.08}, "neighbours": {"K1": "6 S (2 at 3.16 and 4 at 3.17 Å)", "K2": "6 S (4 at 3.08 and 2 at 3.09 Å)", "Sc": "6 S at 2.59 Å [ScS₆ octahedron, angles 84 to 96°]", "Cr": "6 S at 2.49 Å [CrS₆ octahedron, angles 83 to 97°]", "S1": "1 Cr at 2.49 Å, 2 Sc at 2.59 Å and 3 K (2 at 3.08 and 1 at 3.16 Å)", "S2": "2 Cr at 2.49 Å, 1 Sc at 2.59 Å and 3 K (1 at 3.09 and 2 at 3.17 Å)"}, "shortest_distances_of_other_pairs_Å": {"K–K": 3.73, "Sc–Cr": 3.73, "Sc–Sc": 3.74, "Cr–Cr": 3.74}, "lowest_mixture_of_other_formulas": [{"formula": "KCrS2", "space_group": "R-3m", "share_of_atoms": 0.5, "formation_energy_eV_per_atom": -1.262, "structure_is_from": "the Materials Project"}, {"formula": "KScS2", "space_group": "R-3m", "share_of_atoms": 0.5, "formation_energy_eV_per_atom": -2.033}], "energy_above_that_mixture_meV_per_atom": 26}, "structure": {"cell": {"a": 6.451, "b": 3.739, "c": 7.528, "beta": 106.79}, "sites": [["K", "1a", 0, 0, 0], ["K", "1e", 0.5, 0.5, 0], ["Sc", "1f", 0, 0.5, 0.5], ["Cr", "1g", 0.5, 0, 0.5], ["S", "2m", 0.2418, 0, 0.6901], ["S", "2n", 0.2848, 0.5, 0.3172]], "relaxed_in": "r²SCAN", "before_relaxation": {"source": "a calculated one from the Alexandria database", "space_group": "P2/m", "cell": {"a": 6.467, "b": 3.755, "c": 7.553, "beta": 106.8}, "sites": [["K", "1a", 0, 0, 0], ["K", "1e", 0.5, 0.5, 0], ["Sc", "1f", 0, 0.5, 0.5], ["Cr", "1g", 0.5, 0, 0.5], ["S", "2m", 0.2421, 0, 0.6894], ["S", "2n", 0.2866, 0.5, 0.3189]]}}, "notes_on_the_results": {"notes": ["Through its 6 S, Sc shares edges with 2 Sc and 4 Cr. Through its 6 S, Cr shares edges with 4 Sc and 2 Cr. That count leaves out K.", "The formation energy is relative to bcc K, hcp Sc (ferromagnetic in r²SCAN, unlike the real metal; the moments lower that metal by about 40 meV per Sc atom), antiferromagnetic bcc Cr and orthorhombic S₈.", "Without a U, the gap in r²SCAN of a compound with moments on an open d shell can be several times too narrow."]}, "run_times": {"relaxation_and_ground_state": ["The learned potential PET-OMat, first guess at the structure, which DFT may not use (8 atoms): 10 s on 4 vCPUs (AMD EPYC).", "r²SCAN single point, 16 runs: from 11 s (8 atoms, 48 k-points, light settings) to 35 s (8 atoms, 210 k-points, spin-polarised) on 4 vCPUs (Intel Xeon), summing to 5.0 min.", "r²SCAN single point, 3 runs (spin-polarised): from 7 s (32 atoms, 16 k-points, light settings) to 21 s (16 atoms, 120 k-points) on 16 vCPUs, summing to 45 s.", "r²SCAN relaxation (8 atoms, 48 k-points, spin-polarised, 5 steps): 27 s on 4 vCPUs (Intel Xeon).", "r²SCAN single point with band energies, 3 runs (16 atoms, 120 k-points, spin-polarised): from 31 s (bands at 20 k-points) to 45 s (bands at 69 k-points) on 16 vCPUs (Intel Xeon), summing to 1.8 min.", "Together these used 63 vCPU-minutes."]}}